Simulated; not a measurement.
{"formula": "Y2CuAu3Ga4", "space_group": "P-4m2", "property": "orbital make-up of the electronic states", "method": {"name": "r²SCAN, with Löwdin's projections of the states", "program": "our DFT code", "known_error": "In our tests on 61 crystals, our DFT code and VASP agreed within 0.05 eV on a centre and 1 point on a share nine times in ten, but another choice of orbitals often changes a share by 10 to 60% of itself, and typically moves a centre by 0.1 eV, or by 0.3 for an early metal's d and 0.7 for a metal's p."}, "notes": ["Our DFT code projects the states on free atoms' orbitals, made orthogonal by Löwdin's method, and our own script averages over energy, so counts and shares are approximate.", "A shell's centre is the mean energy of the middle 80% of its filled states, over all its element's atoms, and its marks are the means around their 10% and 90% points. Its count includes its share of the bonds, so a formally empty shell has one too.", "Energies are from the Fermi level, and states are counted down to −12 eV, or −17 for Y 4d, Ga 4s and Ga 4p. A shell may have gaps between its marks, so its centre is a mean and needn't be a level. Weight in a distant band can pull a mark far out, and the centre too.", "Densities of states are of both spins, and are converged to about 5%, except beside narrow peaks and in dips. Those at the Fermi level are averaged over about 0.1 eV, so beside a steep edge they take in its tail.", "The rest of the states lies in shells that aren't named, such as most elements' outer s, or in no orbital, as between the atoms. Most metals' empty p shells aren't projected on, so their neighbours' counts and shares take in part of that weight.", "The d shell of Y is wide enough to take in part of the neighbours' states, so its weight in the filled states and at the Fermi level can be too high.", "These states are calculated without spin–orbit coupling, which would split Au 5d."], "structure": {"cell": {"a": 4.205, "c": 10.715}, "sites": [["Y", "2g", 0, 0.5, 0.2408], ["Cu", "1a", 0, 0, 0], ["Au", "1b", 0.5, 0.5, 0], ["Au", "2g", 0, 0.5, 0.6403], ["Ga", "1c", 0.5, 0.5, 0.5], ["Ga", "1d", 0, 0, 0.5], ["Ga", "2g", 0, 0.5, 0.8716]], "relaxed_in": "r²SCAN", "starting_structure": "a calculated one from the Alexandria database"}, "values": {"filled_shells": {"Y 4d": {"electrons_per_atom": 2.0, "centre_eV": -2.41, "lower_mark_eV": -7.1, "upper_mark_eV": -0.3}, "Cu 3d": {"electrons_per_atom": 9.7, "centre_eV": -3.09, "lower_mark_eV": -3.8, "upper_mark_eV": -2.3}, "Au 5d": {"electrons_per_atom": 9.5, "centre_eV": -5.51, "lower_mark_eV": -6.6, "upper_mark_eV": -4.0}, "Ga 4s": {"electrons_per_atom": 1.2, "centre_eV": -6.86, "lower_mark_eV": -9.6, "upper_mark_eV": -1.9}, "Ga 4p": {"electrons_per_atom": 2.5, "centre_eV": -3.28, "lower_mark_eV": -7.2, "upper_mark_eV": -0.5}}, "states_at_the_fermi_level_per_eV_per_atom": 0.42, "mean_states_per_eV_per_atom_in_ranges_from_the_fermi_level": {"−1.5 to 0 eV": 0.48, "−0.3 to 0 eV": 0.43, "0 to 0.3 eV": 0.41, "0 to 1.5 eV": 0.33}, "shares_at_the_fermi_level_percent": {"Ga 4p": 39, "Y 4d": 38, "Au 5d": 8, "Ga 4s": 4, "Cu 3d": 3, "the rest": 9}, "states_at_the_fermi_level_per_eV_per_atom_of_its_element": {"Y 4d": 0.79, "Cu 3d": 0.14, "Au 5d": 0.1, "Ga 4s": 0.042, "Ga 4p": 0.4}}, "ground_state": {"method": "r²SCAN", "program": "our DFT code", "energy_above_hull_meV_per_atom": 11, "magnetic_order": "none"}, "notes_on_the_results": {"notes": ["Within 1.5 eV of the Fermi level the density of states, per eV and atom and averaged over about 0.1 eV, is highest (0.53) at −0.85 eV. Within 1.5 eV of the Fermi level it is lowest (0.25) at +1.35 eV."]}, "run_times": {"this_property": ["Our DFT code, r²SCAN single point with density of states (10 atoms, 324 k-points, 1,536-point k-mesh for the density of states): 35 s on 16 vCPUs (AMD EPYC)."]}}